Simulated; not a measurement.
{"series": "A free film of a compound in the phase wurtzite (P6₃mc) with (0001) faces, 7 layers of cations thick, in a 2×2 cell, at its crystal's own lattice, with 3 × (OH⁻ added on the polarisation's positive face and H⁺ added on its negative one) in the cell, doped with 1 × (1 Sc for the host's cation) in the cell", "what_changes": "the compound", "about": "These values are gathered from the members' own records, and the series may have further members that aren't given here. A pair of members is compared in the methods that have both. The methods disagree on it if two put it in opposite orders, each by more than any stated margin, and it's otherwise too close to tell if one is within that margin. Signs are counted likewise. A percentage is null where the mean size is within the margin. Agreement between methods doesn't show that they're right.", "quantities": [{"quantity": "the segregation energy from the middle to the top layer, in eV for each atom of the first-named dopant", "methods_and_checks": ["Single points, in VASP unless another code is named, on r²SCAN+rVV10 structures that the learned potential PET-MAD searched, at 0 K with static nuclei. One-shot HSE06 is HSE06's energy and levels on r²SCAN+rVV10's orbitals, without self-consistency. Each member is in the lowest form that was found to keep its phase and its dopants' depth, and their sites in those needn't be alike. r²SCAN+rVV10's segregation energies, against 4 estimated from annealed surfaces (Y in ZrO2 and Al2O3, Ca in MgO and Mg in Al2O3): 143% off on average (our mark is 50%), and 3 are too large in size; 4 of 4 have the right sign. This missed our marks. Their trends across dopants, and the solution energies, are unchecked. A search with twice the effort, from another seed, found a lower form, by over 0.05 eV a cell, in 3 of 35 of the dopants' depths that keep their phase. The largest gain was 1.05 eV a cell, or 70% of their mean solution energy."], "members": [{"member": "AlN", "note": "Its record lists doubts. Its top is the polarisation's positive face.", "r²SCAN+rVV10": -2.001, "r²SCAN": -2.01, "PBEsol": -1.666, "LDA": -1.63, "one-shot HSE06": -2.024}, {"member": "GaN", "note": "Its top is the polarisation's positive face.", "r²SCAN+rVV10": -2.022, "r²SCAN": -2.001, "PBEsol": -1.859, "LDA": -1.884, "one-shot HSE06": -2.082}], "agreement": {"margin": 0.03, "all methods": {"on_each_member's_sign": {"agree": 2, "disagree": 0}, "on_each_pair's_order": {"agree": 0, "disagree": 0, "too_close_to_tell": 1}}, "r²SCAN against r²SCAN+rVV10": {"on_each_member's_sign": {"agree": 2, "disagree": 0}, "on_each_pair's_order": {"agree": 0, "disagree": 0, "too_close_to_tell": 1}, "mean_difference": 0.006, "mean_absolute_difference_as_percent_of_the_mean_size": 0.7, "mean_absolute_difference_in_changes_between_members_as_percent_of_their_mean_size": null}, "PBEsol against r²SCAN+rVV10": {"on_each_member's_sign": {"agree": 2, "disagree": 0}, "on_each_pair's_order": {"agree": 0, "disagree": 0, "too_close_to_tell": 1}, "mean_difference": 0.249, "mean_absolute_difference_as_percent_of_the_mean_size": 12.4, "mean_absolute_difference_in_changes_between_members_as_percent_of_their_mean_size": null}, "LDA against r²SCAN+rVV10": {"on_each_member's_sign": {"agree": 2, "disagree": 0}, "on_each_pair's_order": {"agree": 0, "disagree": 0, "too_close_to_tell": 1}, "mean_difference": 0.254, "mean_absolute_difference_as_percent_of_the_mean_size": 12.7, "mean_absolute_difference_in_changes_between_members_as_percent_of_their_mean_size": null}, "one-shot HSE06 against r²SCAN+rVV10": {"on_each_member's_sign": {"agree": 2, "disagree": 0}, "on_each_pair's_order": {"agree": 0, "disagree": 0, "too_close_to_tell": 1}, "mean_difference": -0.0415, "mean_absolute_difference_as_percent_of_the_mean_size": 2.1, "mean_absolute_difference_in_changes_between_members_as_percent_of_their_mean_size": null}}}, {"quantity": "the segregation energy from the middle to the bottom layer, in eV for each atom of the first-named dopant", "methods_and_checks": ["Single points, in VASP unless another code is named, on r²SCAN+rVV10 structures that the learned potential PET-MAD searched, at 0 K with static nuclei. One-shot HSE06 is HSE06's energy and levels on r²SCAN+rVV10's orbitals, without self-consistency. Each member is in the lowest form that was found to keep its phase and its dopants' depth, and their sites in those needn't be alike. r²SCAN+rVV10's segregation energies, against 4 estimated from annealed surfaces (Y in ZrO2 and Al2O3, Ca in MgO and Mg in Al2O3): 143% off on average (our mark is 50%), and 3 are too large in size; 4 of 4 have the right sign. This missed our marks. Their trends across dopants, and the solution energies, are unchecked. A search with twice the effort, from another seed, found a lower form, by over 0.05 eV a cell, in 3 of 35 of the dopants' depths that keep their phase. The largest gain was 1.05 eV a cell, or 70% of their mean solution energy."], "members": [{"member": "AlN", "note": "Its record lists doubts. Its top is the polarisation's positive face.", "r²SCAN+rVV10": 0.132, "r²SCAN": 0.123, "PBEsol": 0.107, "LDA": 0.12, "one-shot HSE06": 0.089}, {"member": "GaN", "note": "Its top is the polarisation's positive face.", "r²SCAN+rVV10": 0.051, "r²SCAN": 0.062, "PBEsol": 0.062, "LDA": 0.062, "one-shot HSE06": 0.058}], "agreement": {"margin": 0.03, "all methods": {"on_each_member's_sign": {"agree": 2, "disagree": 0}, "on_each_pair's_order": {"agree": 1, "disagree": 0}}, "r²SCAN against r²SCAN+rVV10": {"on_each_member's_sign": {"agree": 2, "disagree": 0}, "on_each_pair's_order": {"agree": 1, "disagree": 0}, "mean_difference": 0.001, "mean_absolute_difference_as_percent_of_the_mean_size": 10.9, "mean_absolute_difference_in_changes_between_members_as_percent_of_their_mean_size": 24.7}, "PBEsol against r²SCAN+rVV10": {"on_each_member's_sign": {"agree": 2, "disagree": 0}, "on_each_pair's_order": {"agree": 1, "disagree": 0}, "mean_difference": -0.007, "mean_absolute_difference_as_percent_of_the_mean_size": 19.7, "mean_absolute_difference_in_changes_between_members_as_percent_of_their_mean_size": 44.4}, "LDA against r²SCAN+rVV10": {"on_each_member's_sign": {"agree": 2, "disagree": 0}, "on_each_pair's_order": {"agree": 1, "disagree": 0}, "mean_difference": -0.0005, "mean_absolute_difference_as_percent_of_the_mean_size": 12.6, "mean_absolute_difference_in_changes_between_members_as_percent_of_their_mean_size": 28.4}, "one-shot HSE06 against r²SCAN+rVV10": {"on_each_member's_sign": {"agree": 2, "disagree": 0}, "on_each_pair's_order": {"agree": 1, "disagree": 0}, "mean_difference": -0.018, "mean_absolute_difference_as_percent_of_the_mean_size": 27.3, "mean_absolute_difference_in_changes_between_members_as_percent_of_their_mean_size": 61.7}}}, {"quantity": "the solution energy in the middle, against the dopants' and the host's own compounds, in eV for each atom of the first-named dopant", "methods_and_checks": ["Single points, in VASP unless another code is named, on r²SCAN+rVV10 structures that the learned potential PET-MAD searched, at 0 K with static nuclei. One-shot HSE06 is HSE06's energy and levels on r²SCAN+rVV10's orbitals, without self-consistency. Each member is in the lowest form that was found to keep its phase and its dopants' depth, and their sites in those needn't be alike. r²SCAN+rVV10's segregation energies, against 4 estimated from annealed surfaces (Y in ZrO2 and Al2O3, Ca in MgO and Mg in Al2O3): 143% off on average (our mark is 50%), and 3 are too large in size; 4 of 4 have the right sign. This missed our marks. Their trends across dopants, and the solution energies, are unchecked. A search with twice the effort, from another seed, found a lower form, by over 0.05 eV a cell, in 3 of 35 of the dopants' depths that keep their phase. The largest gain was 1.05 eV a cell, or 70% of their mean solution energy."], "members": [{"member": "AlN", "note": "Its record lists doubts. Its top is the polarisation's positive face.", "r²SCAN+rVV10": 1.47, "r²SCAN": 1.436, "PBEsol": 1.429, "LDA": 1.384, "one-shot HSE06": 1.425}, {"member": "GaN", "note": "Its top is the polarisation's positive face.", "r²SCAN+rVV10": 1.225, "r²SCAN": 1.175, "PBEsol": 1.21, "LDA": 1.214, "one-shot HSE06": 1.16}], "agreement": {"margin": 0.03, "all methods": {"on_each_member's_sign": {"agree": 2, "disagree": 0}, "on_each_pair's_order": {"agree": 1, "disagree": 0}}, "r²SCAN against r²SCAN+rVV10": {"on_each_member's_sign": {"agree": 2, "disagree": 0}, "on_each_pair's_order": {"agree": 1, "disagree": 0}, "mean_difference": -0.042, "mean_absolute_difference_as_percent_of_the_mean_size": 3.1, "mean_absolute_difference_in_changes_between_members_as_percent_of_their_mean_size": 6.5}, "PBEsol against r²SCAN+rVV10": {"on_each_member's_sign": {"agree": 2, "disagree": 0}, "on_each_pair's_order": {"agree": 1, "disagree": 0}, "mean_difference": -0.028, "mean_absolute_difference_as_percent_of_the_mean_size": 2.1, "mean_absolute_difference_in_changes_between_members_as_percent_of_their_mean_size": 10.6}, "LDA against r²SCAN+rVV10": {"on_each_member's_sign": {"agree": 2, "disagree": 0}, "on_each_pair's_order": {"agree": 1, "disagree": 0}, "mean_difference": -0.0485, "mean_absolute_difference_as_percent_of_the_mean_size": 3.6, "mean_absolute_difference_in_changes_between_members_as_percent_of_their_mean_size": 30.6}, "one-shot HSE06 against r²SCAN+rVV10": {"on_each_member's_sign": {"agree": 2, "disagree": 0}, "on_each_pair's_order": {"agree": 1, "disagree": 0}, "mean_difference": -0.055, "mean_absolute_difference_as_percent_of_the_mean_size": 4.1, "mean_absolute_difference_in_changes_between_members_as_percent_of_their_mean_size": 8.2}}}, {"quantity": "the solution energy in the top layer, against the dopants' and the host's own compounds, in eV for each atom of the first-named dopant", "methods_and_checks": ["Single points, in VASP unless another code is named, on r²SCAN+rVV10 structures that the learned potential PET-MAD searched, at 0 K with static nuclei. One-shot HSE06 is HSE06's energy and levels on r²SCAN+rVV10's orbitals, without self-consistency. Each member is in the lowest form that was found to keep its phase and its dopants' depth, and their sites in those needn't be alike. r²SCAN+rVV10's segregation energies, against 4 estimated from annealed surfaces (Y in ZrO2 and Al2O3, Ca in MgO and Mg in Al2O3): 143% off on average (our mark is 50%), and 3 are too large in size; 4 of 4 have the right sign. This missed our marks. Their trends across dopants, and the solution energies, are unchecked. A search with twice the effort, from another seed, found a lower form, by over 0.05 eV a cell, in 3 of 35 of the dopants' depths that keep their phase. The largest gain was 1.05 eV a cell, or 70% of their mean solution energy."], "members": [{"member": "AlN", "note": "Its record lists doubts. Its top is the polarisation's positive face.", "r²SCAN+rVV10": -0.53, "r²SCAN": -0.573, "PBEsol": -0.237, "LDA": -0.246, "one-shot HSE06": -0.599}, {"member": "GaN", "note": "Its top is the polarisation's positive face.", "r²SCAN+rVV10": -0.798, "r²SCAN": -0.826, "PBEsol": -0.649, "LDA": -0.671, "one-shot HSE06": -0.922}], "agreement": {"margin": 0.03, "all methods": {"on_each_member's_sign": {"agree": 2, "disagree": 0}, "on_each_pair's_order": {"agree": 1, "disagree": 0}}, "r²SCAN against r²SCAN+rVV10": {"on_each_member's_sign": {"agree": 2, "disagree": 0}, "on_each_pair's_order": {"agree": 1, "disagree": 0}, "mean_difference": -0.0355, "mean_absolute_difference_as_percent_of_the_mean_size": 5.3, "mean_absolute_difference_in_changes_between_members_as_percent_of_their_mean_size": 5.6}, "PBEsol against r²SCAN+rVV10": {"on_each_member's_sign": {"agree": 2, "disagree": 0}, "on_each_pair's_order": {"agree": 1, "disagree": 0}, "mean_difference": 0.221, "mean_absolute_difference_as_percent_of_the_mean_size": 33.3, "mean_absolute_difference_in_changes_between_members_as_percent_of_their_mean_size": 53.7}, "LDA against r²SCAN+rVV10": {"on_each_member's_sign": {"agree": 2, "disagree": 0}, "on_each_pair's_order": {"agree": 1, "disagree": 0}, "mean_difference": 0.206, "mean_absolute_difference_as_percent_of_the_mean_size": 30.9, "mean_absolute_difference_in_changes_between_members_as_percent_of_their_mean_size": 58.6}, "one-shot HSE06 against r²SCAN+rVV10": {"on_each_member's_sign": {"agree": 2, "disagree": 0}, "on_each_pair's_order": {"agree": 1, "disagree": 0}, "mean_difference": -0.0965, "mean_absolute_difference_as_percent_of_the_mean_size": 14.5, "mean_absolute_difference_in_changes_between_members_as_percent_of_their_mean_size": 20.5}}}, {"quantity": "the change in the top's vacuum level over the bottom's, with the dopants in the top layer, in eV", "methods_and_checks": ["Single points, in VASP unless another code is named, on r²SCAN+rVV10 structures that the learned potential PET-MAD searched, at 0 K with static nuclei. One-shot HSE06 is HSE06's energy and levels on r²SCAN+rVV10's orbitals, without self-consistency. Each member is in the lowest form that was found to keep its phase and its dopants' depth, and their sites in those needn't be alike. It hasn't been checked against measurements. A search with twice the effort, from another seed, found a lower form, by over 0.05 eV a cell, in 3 of 35 of the dopants' depths that keep their phase. The largest gain was 1.05 eV a cell, or 70% of their mean solution energy. With hydrogen on the faces, the levels depend on which of several nearly tied arrangements is lowest. In 33 of our first 94 watered films with several forms, those within 0.1 eV of each other differed by over 0.5 eV in the vacuum's step, and by up to 1.9 eV, or 30% of an ionisation energy. A doped film often has several nearly tied forms, and which is lowest can change the vacuum's step by 1 eV, or as much as its whole size."], "members": [{"member": "AlN", "note": "Its record lists doubts. Its top is the polarisation's positive face.", "r²SCAN+rVV10": 0.04, "r²SCAN": 0.05, "PBEsol": 0.06, "LDA": 0.07}, {"member": "GaN", "note": "Its top is the polarisation's positive face.", "r²SCAN+rVV10": 0.18, "r²SCAN": 0.18, "PBEsol": 0.17, "LDA": 0.17}], "agreement": {"margin": 0.05, "all methods": {"on_each_member's_sign": {"agree": 1, "disagree": 0, "too_close_to_tell": 1}, "on_each_pair's_order": {"agree": 1, "disagree": 0}}, "r²SCAN against r²SCAN+rVV10": {"on_each_member's_sign": {"agree": 1, "disagree": 0, "too_close_to_tell": 1}, "on_each_pair's_order": {"agree": 1, "disagree": 0}, "mean_difference": 0.005, "mean_absolute_difference_as_percent_of_the_mean_size": 4.5, "mean_absolute_difference_in_changes_between_members_as_percent_of_their_mean_size": 7.1}, "PBEsol against r²SCAN+rVV10": {"on_each_member's_sign": {"agree": 1, "disagree": 0, "too_close_to_tell": 1}, "on_each_pair's_order": {"agree": 1, "disagree": 0}, "mean_difference": 0.005, "mean_absolute_difference_as_percent_of_the_mean_size": 13.6, "mean_absolute_difference_in_changes_between_members_as_percent_of_their_mean_size": 21.4}, "LDA against r²SCAN+rVV10": {"on_each_member's_sign": {"agree": 1, "disagree": 0, "too_close_to_tell": 1}, "on_each_pair's_order": {"agree": 1, "disagree": 0}, "mean_difference": 0.01, "mean_absolute_difference_as_percent_of_the_mean_size": 18.2, "mean_absolute_difference_in_changes_between_members_as_percent_of_their_mean_size": 28.6}}}]}